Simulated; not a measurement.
{"formula": "Al7BN8", "space_group": "Cm", "property": "electric field gradients and quadrupole couplings", "method": {"name": "r²SCAN", "program": "dft", "known_error": "In our tests on 74 crystals, 83 quadrupole couplings of various elements lay typically 10% from the measured ones, and within 25% four times in five, though small ones can be far off."}, "notes": ["The gradients are for atoms at rest. Vzz is the tensor's principal value of largest size. A coupling is the size of eQVzz/h, for the isotope's tabulated quadrupole moment Q (Stone, IAEA, INDC(NDS)-0833, 2021). A site's number counts its element's sites in the structure's order.", "The remaining notes are on the crystal's structure and ground state.", "The gap in r²SCAN is typically 20 to 30% too narrow, by our tests."], "caution": "Some of these results are doubtful; see the notes after them.", "structure": {"cell": {"a": 9.765, "b": 6.091, "c": 7.182, "beta": 132.7}, "sites": [["Al", "2a", 0, 0, 0], ["Al", "2a", 0.0951, 0, 0.6771], ["Al", "2a", 0.5158, 0, 0.004], ["Al", "4b", 0.2637, 0.2519, 0.5113], ["Al", "4b", 0.3422, 0.2446, 0.1726], ["B", "2a", 0.5887, 0, 0.6741], ["N", "2a", 0.3235, 0, 0.0039], ["N", "2a", 0.4203, 0, 0.6709], ["N", "2a", 0.7938, 0, 0.9766], ["N", "2a", 0.9055, 0, 0.6749], ["N", "4b", 0.0727, 0.2707, 0.5221], ["N", "4b", 0.1504, 0.2458, 0.1743]], "relaxed_in": "r²SCAN", "starting_structure": "an ordered model of a disordered alloy, made by putting other elements into a structure from the Materials Project or the Crystallography Open Database and relaxing it with the learned potential PET-OMat"}, "values": {"sites": {"Al1": {"Vzz_1e21_V_per_m2": -0.63, "asymmetry": 0.36, "Vzz_axis": "at 30° to its shortest bond (to N)", "isotope": "27Al", "quadrupole_coupling_size_MHz": 2.22, "highest_NQR_line_MHz": 0.649}, "Al2": {"Vzz_1e21_V_per_m2": -1.08, "asymmetry": 0.99, "isotope": "27Al", "quadrupole_coupling_size_MHz": 3.83, "highest_NQR_line_MHz": 1.02}, "Al3": {"Vzz_1e21_V_per_m2": 1.04, "asymmetry": 0.65, "Vzz_axis": "at 66° to its shortest bond (to N)", "isotope": "27Al", "quadrupole_coupling_size_MHz": 3.67, "highest_NQR_line_MHz": 1.03}, "Al4": {"Vzz_1e21_V_per_m2": -1.15, "asymmetry": 0.71, "Vzz_axis": "at 31° to its shortest bond (to N)", "isotope": "27Al", "quadrupole_coupling_size_MHz": 4.08, "highest_NQR_line_MHz": 1.13}, "Al5": {"Vzz_1e21_V_per_m2": 1.26, "asymmetry": 0.55, "Vzz_axis": "at 71° to its shortest bond (to N)", "isotope": "27Al", "quadrupole_coupling_size_MHz": 4.47, "highest_NQR_line_MHz": 1.27}, "B": {"Vzz_1e21_V_per_m2": -0.36, "asymmetry": 0.36, "isotope": "11B", "quadrupole_coupling_size_MHz": 0.354, "highest_NQR_line_MHz": 0.181}, "N1": {"Vzz_1e21_V_per_m2": 0.82, "asymmetry": 0.14, "isotope": "14N", "quadrupole_coupling_size_MHz": 0.405, "highest_NQR_line_MHz": 0.318}, "N2": {"Vzz_1e21_V_per_m2": 3.54, "asymmetry": 0.09, "isotope": "14N", "quadrupole_coupling_size_MHz": 1.75, "highest_NQR_line_MHz": 1.35}, "N3": {"Vzz_1e21_V_per_m2": 3.77, "asymmetry": 0.01, "isotope": "14N", "quadrupole_coupling_size_MHz": 1.86, "highest_NQR_line_MHz": 1.4}, "N4": {"Vzz_1e21_V_per_m2": -0.42, "asymmetry": 0.61, "isotope": "14N", "quadrupole_coupling_size_MHz": 0.21, "highest_NQR_line_MHz": 0.189}, "N5": {"Vzz_1e21_V_per_m2": 3.9, "asymmetry": 0.27, "isotope": "14N", "quadrupole_coupling_size_MHz": 1.93, "highest_NQR_line_MHz": 1.58}, "N6": {"Vzz_1e21_V_per_m2": 0.67, "asymmetry": 0.66, "isotope": "14N", "quadrupole_coupling_size_MHz": 0.332, "highest_NQR_line_MHz": 0.304}}}, "ground_state": {"method": "r²SCAN", "program": "dft", "energy_above_hull_meV_per_atom": 136, "magnetic_order": "none"}, "notes_on_the_results": {"notes": ["By Löwdin's projections, Al2's p orbital along the axis of Vzz holds 0.46 electrons, and the two across it 0.44 each on average; Al4's p orbital along the axis of Vzz holds 0.45 electrons, and the two across it 0.44 each on average; Al5's p orbital along the axis of Vzz holds 0.43 electrons, and the two across it 0.45 each on average. These counts move charge from anions to cations, so they compare only between sites with like neighbours, and to about 0.03 electron. In our tests an imbalance of under 0.2 electron followed the gradient poorly.", "Where the asymmetry is near 1, Vzz's sign and axis say little."]}, "run_times": {"this_property": ["r²SCAN single point with electric field gradients (16 atoms, 240 k-points): 5 s on 16 vCPUs (AMD EPYC).", "r²SCAN single point (16 atoms, 240 k-points): 8 s on 16 vCPUs (AMD EPYC).", "Together these used 3.5 vCPU-minutes."]}}